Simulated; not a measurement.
{"formula": "La3ZnAlS7", "space_group": "P6_3", "property": "point defect", "of": {"defect": "Zr on La's site"}, "method": {"name": "HSE06 supercell at one k-point, with the atoms held where r²SCAN left them after a search in PBEsol, and corrected for its size", "program": "VASP 6.6.1, with our DFT code for the band gap and the permittivities, and pydefect 0.10.1 for the correction"}, "notes": ["Charges from +1 to −3 were calculated, in a supercell of 48 atoms whose images lie 10.3 Å apart. There, at one mean-value k-point, away from Γ, VASP relaxed 24 defect structures with PBEsol, and then, with r²SCAN, the best at each charge that the defect held. A relaxation stops, often at its first step in the second functional, once it is predicted to gain under 4 meV more in the first or 8 meV in the second, and that gain is counted. One that runs out of steps may have up to 50 meV left. The size correction (after Kumagai and Oba) uses a static permittivity of 14.9 to 16.4 by axis.", "VASP then ran HSE06 on five of the defect's structures and on the perfect cell, with the atoms held. Those are the states that were stable in r²SCAN or might become so, with any other spin that lay lowest in PBEsol but that neither of the two could hold, and the hybrid hasn't tested any other charge. The valence-band top is the perfect cell's highest level, moved by r²SCAN's step from its k-point to the true top, and the gap of 3.3 eV is HSE06's by our DFT code.", "Each charge's spin was chosen at a k-point that splits degenerate levels, and in PBEsol unless another came close there, so a higher one may be the true one. Only the nearest neighbours are listed, so longer bonds may be left out.", "The remaining notes are on the crystal's structure and ground state.", "The gap in r²SCAN is typically 20 to 30% too narrow, by our tests."], "caution": "Some of these results are doubtful; see the notes after them.", "structure": {"cell": {"a": 10.277, "c": 6.118}, "sites": [["La", "6c", 0.1377, 0.3752, 0], ["Zn", "2a", 0, 0, 0.0635], ["Al", "2b", "1/3", "2/3", 0.4189], ["S", "2b", "1/3", "2/3", 0.7827], ["S", "6c", 0.0927, 0.2486, 0.5334], ["S", "6c", 0.1037, 0.5831, 0.2723]], "relaxed_in": "r²SCAN", "starting_structure": "a calculated one from the Materials Project"}, "values": {"host_band_gap_eV": 3.31, "stable_charges": null, "transition_levels": [{"charges": "+1/0", "above_valence_band_eV": 2.24, "below_conduction_band_eV": 1.07}, {"charges": "0/-2", "above_valence_band_eV": null, "below_conduction_band_eV": null}, {"charges": "-2/-3", "above_valence_band_eV": null, "below_conduction_band_eV": null}]}, "ground_state": {"method": "r²SCAN", "program": "our DFT code", "energy_above_hull_meV_per_atom": 7, "magnetic_order": "none"}, "notes_on_the_results": {"notes": ["The study in r²SCAN has these doubts. At a charge of −2, but for the move of the conduction-band bottom to HSE06's, electrons are bound hardly more deeply than in the perfect crystal, if at all, and may lie on the host. So that charge isn't counted. Whether a charge more negative than 0 is stable isn't known, since that turns on an energy that this method can't give. The hybrid ran only on its structures, so a level beside a charge of −2 isn't settled here either.", "As the Fermi level rises through the gap, the defect's charge seems to go from +1 to 0, then −2, then −3. (+1/0) lies 2.24 eV above the valence-band top and 1.07 eV below the conduction-band bottom. (0/−2) isn't settled, and came out 2.98 eV above the valence-band top and 0.33 eV below the conduction-band bottom. It takes more than one electron at once (negative U), and there the charge −1 lies 0.15 eV higher. (−2/−3) isn't settled, and came out 3.28 eV above the valence-band top and 0.03 eV below the conduction-band bottom.", "Counting from the valence-band top, the study from r²SCAN's energies, in the same gap, has (+1/0) at 2.30 eV; (0/−2) at 2.91 eV; (−2/−3) at 3.26 eV. Not all of that study's levels are settled.", "At a charge of +1, it has 7 S at 2.63 to 2.94 Å and 1 Zn at 3.36 Å, where La had 8 S at 2.87 to 3.46 Å and 1 Zn at 3.40 Å (of which 1 S is now 3.70 Å away). At a charge of 0, with one unpaired electron and 90% of the atoms' spin on one Zr, it has 7 S at 2.72 to 2.94 Å and 1 Zn at 3.41 Å, where La had 8 S at 2.87 to 3.46 Å and 1 Zn at 3.40 Å (of which 1 S is now 3.71 Å away). At a charge of −2, with one unpaired electron and 89% of the atoms' spin on one Zr, it has 7 S at 2.73 to 2.91 Å and 1 Zn at 3.41 Å, where La had 8 S at 2.87 to 3.46 Å and 1 Zn at 3.40 Å (of which 1 S is now 4.04 Å away). At a charge of −3, with two unpaired electrons and 73% of the atoms' spin on one Zr, it has 5 S at 2.58 to 2.86 Å and 2 Zn at 2.75 to 3.06 Å, where La had 8 S at 2.87 to 3.46 Å and 1 Zn at 3.40 Å (of which 3 S are now 4.07 to 4.25 Å away), and lies 1.4 Å off the site.", "Where Zr has a partly filled d or f shell, its levels are less sure, since its structures and spins come from semilocal functionals, and a hybrid too can misplace such a shell. Much of the conduction-band bottom lies on La, whose 4f levels r²SCAN misplaces, so the defect's levels are less sure than usual. That near the conduction-band bottom, and at so high a charge, (−2/−3) may not lie in the gap at all, given the error of the correction for the cell's size.", "HSE06 often makes so wide a gap too narrow, by a few tenths of an eV or, in the widest, by over 2 eV, so levels may lie further from one edge or both than is given, and one just inside the true gap may be missed.", "The remaining notes are on the crystal's structure and ground state.", "The crystal's relaxation moved far from the starting structure."], "on_the_method": {"known_error": "Twenty donors' levels were 0.13 eV from measured ones on average, but the eight deeper than 0.1 eV were 0.3 off and the worst 1.2."}}, "run_times": {"this_property": ["Our DFT code, r²SCAN single point (24 atoms, 36 k-points): 20 s on 4 vCPUs (AMD EPYC).", "Our DFT code, HSE06 single point with band energies (24 atoms, 36 k-points, bands at 4 k-points): 4.5 min on 32 vCPUs (AMD EPYC).", "Our DFT code, r²SCAN single point with band energies (24 atoms, 45 k-points, bands at 4 k-points): 27 s on 4 vCPUs (AMD EPYC).", "Our DFT code, r²SCAN DFPT Γ-point phonons, permittivity and Born charges with their ground state (24 atoms, 45 k-points, further k-points of its own for the field's response): 2.3 min on 16 vCPUs (AMD EPYC).", "pydefect, finite-size charge corrections, 31 runs: 2 to 4 s each on 4 vCPUs, summing to 89 s.", "Its runs, timed or not, include those on the perfect crystal, and the semilocal search for the defect's structures."]}}